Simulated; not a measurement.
{"formula": "LaSnS3", "space_group": "Pnma", "property": "optical response and colour of a metal", "method": {"name": "r²SCAN", "program": "dft", "known_error": "In our tests on 21 metals, its reflectance near 633 nm missed the measured one by 4 percentage points in the median, but by 19 to 28 in copper, TiN and AuAl₂, and in an earlier test by 38 in VN."}, "notes": ["The spectrum is that of independent particles, without local fields or spin–orbit coupling. The free electrons' damping isn't calculated, but taken as 0.1 eV. The transitions between bands are smeared by 0.1 eV, and their lifetimes, which would smooth peaks and dips, are left out.", "A reflectance is a flat surface's at normal incidence, and the colour is that of its mirror reflection in daylight. They and ε are means over polarisations. The film is free-standing and has that mean ε, and the sunlight is AM1.5G. The sphere is far smaller than the wavelength, and a value for a range is a mean over photon energy.", "r²SCAN misplaces the f levels of La, so the transitions from or to them are unreliable.", "The lowest plasmon is taken as the first energy at which ε₁ rises through zero with an ε₂ under 2, or under 5 if that zero is sharp. The strongest peak of energy loss can lie far higher. Over 8 eV ε₁ often grazes zero, so the plasmon can be many eV wide, and another zero could have counted. Its energy hasn't been tested against measurement."], "structure": {"cell": {"a": 7.903, "b": 4.172, "c": 13.809}, "sites": [["La", "4c", 0.0955, 0.25, 0.1672], ["Sn", "4c", 0.3428, 0.25, 0.938], ["S", "4c", 0.1786, 0.25, 0.781], ["S", "4c", 0.3495, 0.25, 0.51], ["S", "4c", 0.473, 0.25, 0.1236]], "relaxed_in": "r²SCAN", "starting_structure": "a calculated one from the Alexandria database"}, "values": {"unscreened_plasma_energy_of_free_electrons_eV": 2.11, "least_unscreened_plasma_energy_over_polarisations_eV": 1.59, "polarisation_of_plasmon_and_onset": "along b", "lowest_plasmon_eV": 16.28, "interband_onset_eV": null, "reflectance_percent": {"450 nm": 32, "550 nm": 34, "633 nm": 30, "650 nm": 31}, "permittivity_at_633_nm": {"ε1": 9.6, "ε2": 5.3}, "interband_ε2": {"0.5 eV": 12, "0.75 eV": 8.0, "1 eV": 4.7, "1.25 eV": 2.4, "1.5 eV": 2.2, "2 eV": 4.8, "3 eV": 6.9, "5 eV": 13}, "colour_CIELAB": {"L*": 64, "a*": -3, "b*": 1, "C*": 3}, "sunlight_absorbed_by_an_opaque_piece_percent": 69, "daylight_through_a_10_nm_film_percent": 48, "width_of_hyperbolic_range_eV": 0.0, "absorption_of_a_small_sphere_in_water_um2_per_um3": {"400 to 700 nm": 8.4, "700 to 1350 nm": 4.8}, "mean_interband_ε2_from_800_to_2500_nm": 5.4}, "ground_state": {"method": "r²SCAN", "program": "dft", "energy_above_hull_meV_per_atom": 92, "magnetic_order": "none"}, "notes_on_the_results": {"notes": ["The free electrons' plasma energy is 2.11 eV (2.3 along a, 2.3 along b and 1.6 along c). The plasmon is given for light polarised along b, where the crystal conducts best. That polarisation's ε₁ first rises through zero at 1.12 eV, but with an ε₂ of 3.8 that is too damped to count as a plasmon. With such a loss a zero counts only if its width is under a fifth of its energy, and this one's width is 0.36 eV. The lowest zero that is sharp, or has little loss, is the plasmon at 16.28 eV.", "Up to 8 eV, the mean ε₂ of the transitions between bands has a local peak of 13 at 5.1 eV. For light polarised along b, the ε₂ of the transitions between bands is already over 1 at 0.3 eV, the lowest energy that is looked at, so no onset is given. A clear window, in which it stays under 1 just above the plasmon, is looked for only where the plasmon lies under 5 eV.", "At 633 nm, depending on the polarisation, it reflects 27% along a, 31% along b and 33% along c, a contrast of 6 points.", "Between 0.5 and 5 eV, a small sphere of it in water absorbs with its most prominent peak at 1.08 eV, where its cross-section for each volume is 8.9 μm² per μm³ and ε is −0.77 + 4.7i for the polarisation that absorbs most. By 5 eV that cross-section has risen further, to 29. The sphere's plasmon needs ε₁ near −3.5 and a small ε₂.", "From 5.45 eV to 6.14 eV, ε₁ is negative for one polarisation and positive for another, and that is the widest of several such stretches. But to count as hyperbolic it has to be larger in size than ε₂ in both, and no such range is 0.05 eV wide. Within that stretch it comes nearest at 5.95 eV, where ε is 2.1 + 11i along a, −2.3 + 12i along b and −2.2 + 11i along c."]}, "run_times": {"this_property": ["r²SCAN single point with independent-particle optics (20 atoms, 162 k-points, 264 bands, k·p interpolation between the k-points): 85 s on 16 vCPUs (AMD EPYC)."]}}